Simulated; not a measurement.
{"step": "Si–O + H₂O → Si–OH + H–O", "site": "one of the stack's own Si–O bonds", "place": "0.2 Å into the 4H-SiC from interface 1, 4H-SiC(11-20) under SiO₂", "stack": "SiO₂ on 4H-SiC(11-20)", "series": ["the reactions of one bond (at Si153–O213, one of the stack's own Si–O bonds) in a stack of SiO₂ on 4H-SiC(11-20), by the reagent"], "model": "The clean cell has 247 atoms and is 10.7 × 10.1 Å in the plane. It repeats 15 Å of 4H-SiC and 11 Å of amorphous SiO₂, with no vacuum. In the plane the 4H-SiC has r²SCAN's lattice constant (a = 3.078 Å). The film is one small, fully bonded network of about 2.2 g/cm³, which stands in for the glass. Interface 1 has seven Si–O, four C–Si and three C–O bonds to the film. Interface 2 has seven Si–O, five C–Si and two C–O bonds to the film. The cell is one of 48 networks that were annealed by switching bonds under a model of springs, with four H atoms on chosen sorts of site. The learned potential PET-MAD relaxed the lowest, and r²SCAN chose among eight for a low energy, a clean gap, a small field in the channel and a usual density. The cell was aged until 47 anneals and pushes with PET-MAD proposed nothing that r²SCAN put 0.01 eV lower. r²SCAN then relaxed its atoms and its period. A real interface has many local structures, and this is only one.", "method": "Plane-wave PAW DFT in our DFT code, with waves that fade out about a cutoff of 510 eV and end at 561, the one k-point (¼, ¼, ¼) and 0.01 eV of Gaussian smearing. A model of springs sketched routes for this step, with its possible partners and the sides from which they meet. A learned potential followed those, and proposed 3 routes. The meta-GGA r²SCAN took a single point at each one's top, and relaxed the ends of the lowest 2, with all atoms free in a fixed lattice. It ran a climbing-image nudged elastic band of five inner images on 1 of them. The screened hybrid HSE06 then relaxed that route's ends and band again. The values in the double range-separated hybrid HISS are single points on HSE06's structures. The values in r²SCAN+rVV10 and the GGA RPBE are single points on r²SCAN's structures. The periodic images of each stage's fitted dipole are removed by this study's own model of layered dielectrics. Every functional's start, top and end were solved with a search for lower electronic states. This is one step at one site of one model, and another mechanism can be lower. The energies have no vibrations, tunnelling or temperature.", "known_errors": "Against 10 measured activation energies of H₂'s reaction with dangling bonds and of the H's loss, with zero-point terms, HSE06 was 0.35 eV off on average (16% of their size). That missed our marks, but beat predicting no change between like cases. The others' mean misses were: HISS 0.36 eV (17%), r²SCAN 0.39 eV (18%). At the Si and Ge of a channel, its barriers counted from H₂ in the gas were on average 0.33 eV too low (21%), and its energies to free an H atom 0.48 eV too high (18%). Some of the measured barriers count from H₂ dissolved in the oxide, which could move that first error by 0.1 eV (6%) either way. Those are all in Si, SiGe, SiC or SiO₂, and no other material's, passivant's or step's energy was checked. In 162 cases drawn at random, a wider search from another seed found a top over 0.1 eV lower in r²SCAN for 11, by up to 1.05 eV (65% of its barrier). In 124 cases, VASP's r²SCAN barrier on the same structures differed by 0.01 eV on average (0.9%).", "notes": ["In HSE06 and r²SCAN an atom over 5 Å away moves by over 0.4 Å between the ends, so the energies may include a change in the stack itself.", "In r²SCAN another route's end, with the products placed otherwise, lies 0.13 eV under this one's, so the barrier from there is that much higher."], "conventions": "The reaction energy is the end's less the start's. Each is this route's own local minimum, with the reactants or the products side by side, and their lowest form can lie well under it. Atoms keep their numbers in the clean stack, but for added ones and the site's own H, which follow those, and z runs across the layers. Each near atom is given in one periodic image, so a bond may cross the cell's edge. An IAO charge is an atom's charge in our DFT code's intrinsic atomic orbitals.", "bonds_in_HSE06": {"broken": ["Si153–O213", "O248–H250"], "formed": ["Si153–O248", "O213–H250"]}, "barrier_eV": {"HSE06": 3.38, "HISS": 3.47, "r²SCAN": 3.48, "r²SCAN+rVV10": 3.47, "RPBE": 3.55}, "reverse_barrier_eV": {"HSE06": 1.38, "HISS": 1.4, "r²SCAN": 1.45, "r²SCAN+rVV10": 1.45, "RPBE": 1.47}, "reaction_energy_eV": {"HSE06": 2.0, "HISS": 2.06, "r²SCAN": 2.02, "r²SCAN+rVV10": 2.01, "RPBE": 2.08}, "eV over the neutral site alone and H₂O in the gas": {"start": {"HSE06": -0.06, "HISS": -0.14, "r²SCAN": -0.33, "r²SCAN+rVV10": -0.56, "RPBE": 0.36}, "top": {"HSE06": 3.32, "HISS": 3.33, "r²SCAN": 3.15, "r²SCAN+rVV10": 2.91, "RPBE": 3.91}, "end": {"HSE06": 1.93, "HISS": 1.92, "r²SCAN": 1.69, "r²SCAN+rVV10": 1.45, "RPBE": 2.44}}, "agreement_of_the_functionals": {"spread_of_the_barrier": "0.17 eV, or 5% of HSE06's barrier", "all_give_the_reaction_energy_one_sign": true}, "paths": {"HSE06": {"distance_along_it_angstrom": [0.0, 2.72, 4.96, 6.46, 8.95, 11.45, 13.64], "uncorrected_energy_eV": [0.0, 0.69, 1.3, 1.36, 3.39, 2.32, 1.99], "lengths_angstrom": {"Si153–O213": [1.66, 1.67, 1.67, 1.68, 1.93, 3.22, 3.93], "Si153–O248": [5.95, 4.95, 3.5, 3.15, 2.12, 1.63, 1.65], "O213–H250": [4.71, 3.34, 2.41, 1.79, 0.97, 0.97, 0.96], "O248–H250": [0.96, 0.96, 0.96, 0.97, 2.23, 2.41, 2.35]}}, "r²SCAN": {"distance_along_it_angstrom": [0.0, 0.74, 3.22, 5.88, 8.08, 10.62, 12.74], "uncorrected_energy_eV": [0.0, 0.04, 1.08, 1.53, 3.49, 2.37, 2.02], "lengths_angstrom": {"Si153–O213": [1.67, 1.67, 1.67, 1.69, 1.95, 3.26, 3.95], "Si153–O248": [5.95, 5.83, 4.62, 3.04, 2.11, 1.62, 1.65], "O213–H250": [4.7, 4.61, 3.02, 1.63, 0.98, 0.97, 0.97], "O248–H250": [0.97, 0.96, 0.97, 0.98, 2.23, 2.42, 2.33]}}}, "hydrogen's_vibrations_in_r²SCAN": {"moving_atoms_with_all_others_held": ["H250"], "harmonic_modes_per_cm": {"start": [583, 1181, 3612], "top": [490, 1153, 3427], "end": [684, 938, 3580]}, "note": "The top's unstable mode needs atoms that are held here, so it isn't among these, and the top's zero-point term keeps a mode too many.", "zero_point_energy_to_add_eV": {"barrier": {"H": -0.019, "D": -0.014}, "reverse_barrier": {"H": -0.008, "D": -0.006}, "reaction_energy": {"H": -0.011, "D": -0.008}}}, "rates": {"about": "Estimates as (kT/h) exp(−barrier/kT), with any zero-point term above, and with no entropy or tunnelling. They are for atoms that already lie as at that end, so the supply of a reactant isn't in them. A barrier under 0.15 eV has none, nor has a path with no top between its ends, or an end that is held or that lies over a dip. The isotope ratio is from the harmonic partition functions of the modes above. An error of 0.1 eV is a factor of 18 at 125 °C, and of 6 at 400 °C.", "forward at 125 °C": {"log10_per_second": {"HSE06": -29.6, "HISS": -30.8, "r²SCAN": -30.9, "r²SCAN+rVV10": -30.8, "RPBE": -31.8}, "spread_in_decades": 2.2, "rate_over_that_with_D_for_every_moving_H": 1.1}, "forward at 400 °C": {"log10_per_second": {"HSE06": -12.0, "HISS": -12.7, "r²SCAN": -12.8, "r²SCAN+rVV10": -12.7, "RPBE": -13.3}, "spread_in_decades": 1.3, "rate_over_that_with_D_for_every_moving_H": 1.1}, "reverse at 125 °C": {"log10_per_second": {"HSE06": -4.4, "HISS": -4.7, "r²SCAN": -5.3, "r²SCAN+rVV10": -5.3, "RPBE": -5.6}, "spread_in_decades": 1.2, "rate_over_that_with_D_for_every_moving_H": 1.0}, "reverse at 400 °C": {"log10_per_second": {"HSE06": 2.9, "HISS": 2.7, "r²SCAN": 2.4, "r²SCAN+rVV10": 2.4, "RPBE": 2.2}, "spread_in_decades": 0.7, "rate_over_that_with_D_for_every_moving_H": 1.0}}, "electrons_in_HSE06": {"gap of 4H-SiC, eV": 3.13, "start": {"iao_charges": {"O248": -0.77, "H249": 0.39, "H250": 0.39, "Si153": 1.29, "O213": -0.89}}, "top": {"iao_charges": {"O248": -0.82, "H249": 0.37, "H250": 0.42, "Si153": 1.28, "O213": -0.74}}, "end": {"iao_charges": {"O248": -0.78, "H249": 0.4, "H250": 0.38, "Si153": 1.27, "O213": -0.82}}}, "ends_in_HSE06": {"start": [{"atom": "O248", "bonds_angstrom": {"H249": 0.958, "H250": 0.963}, "bond_angles_degrees": [104.3]}, {"atom": "H249", "bonds_angstrom": {"O248": 0.958}}, {"atom": "H250", "bonds_angstrom": {"O248": 0.963}}, {"atom": "Si153", "bonds_angstrom": {"O213": 1.662, "C132": 1.813, "C154": 1.849, "C146": 1.851}, "bond_angles_degrees": [100.0, 104.7, 109.8, 112.8, 113.5, 115.5]}, {"atom": "O213", "bonds_angstrom": {"Si168": 1.65, "Si153": 1.662}, "bond_angles_degrees": [122.4]}], "end": [{"atom": "O248", "bonds_angstrom": {"H249": 0.958, "Si153": 1.649}, "bond_angles_degrees": [120.2]}, {"atom": "H249", "bonds_angstrom": {"O248": 0.958}}, {"atom": "H250", "bonds_angstrom": {"O213": 0.962}}, {"atom": "Si153", "bonds_angstrom": {"O248": 1.649, "C132": 1.788, "C146": 1.825, "C154": 1.837}, "bond_angles_degrees": [102.8, 103.1, 106.2, 106.7, 117.5, 119.5]}, {"atom": "O213", "bonds_angstrom": {"H250": 0.962, "Si168": 1.674}, "bond_angles_degrees": [120.3]}]}, "near_atoms_in_HSE06_angstrom": {"start": {"H250": [-2.99, -3.58, 0.84], "O213": [0.29, -0.67, -0.91], "O241": [-1.42, 1.54, -0.85], "O248": [-2.93, -4.15, 1.61], "Si168": [1.82, -0.12, -0.67], "Si153": [-0.61, -0.26, -2.24], "H249": [-2.54, -4.96, 1.28], "O243": [1.73, 1.52, -0.81], "C154": [-0.76, 1.58, -2.15], "O240": [-1.16, 0.1, 2.57], "O236": [2.47, -0.45, 0.79], "Si179": [-2.69, 0.47, -0.68], "O219": [1.4, 1.09, 2.52], "O191": [-2.81, -0.33, 0.71], "Si176": [-0.05, 1.06, 3.23], "C146": [-2.4, -0.73, -2.11], "O218": [-0.09, -3.39, 0.8], "C152": [2.78, -0.78, -2.14], "O215": [1.96, -2.94, -0.79], "Si187": [2.7, 0.16, 2.28], "C132": [0.18, -0.91, -3.74], "Si181": [0.52, -3.67, -0.65], "Si141": [1.91, -0.2, -3.69], "C150": [-0.75, -3.45, -2.04], "H162": [-1.59, 4.21, -1.01], "O242": [-3.53, -2.87, -0.82], "Si121": [-0.77, -0.23, -5.21], "O233": [-0.45, 4.92, 2.72], "Si185": [-5.15, -2.62, -0.75], "O231": [-2.73, 4.05, 3.68], "O205": [-4.15, 4.58, -0.66], "O216": [5.08, -3.49, 0.55], "Si189": [5.2, 4.96, 0.31]}, "top, those over 0.1 Å from the start": {"H250": [0.0, 0.0, 0.0], "O213": [0.53, -0.45, -0.68], "O241": [-1.36, 1.32, -0.71], "O248": [-1.41, -1.63, -0.56], "Si168": [2.14, 0.03, -0.66], "Si153": [-0.74, -0.36, -2.12], "H249": [-0.94, -2.11, 0.14], "O243": [1.9, 1.64, -0.83], "C154": [-0.75, 1.49, -2.07], "O240": [-1.19, 0.15, 2.44], "O236": [2.76, -0.32, 0.79], "Si179": [-2.8, 0.41, -0.68], "O191": [-3.11, -0.22, 0.77], "C146": [-2.57, -0.68, -2.21], "Si187": [2.79, 0.24, 2.33], "C132": [0.14, -0.98, -3.62], "Si181": [0.57, -3.79, -0.69], "C150": [-0.72, -3.57, -2.07], "H162": [-1.56, 4.11, -1.01]}, "end, those over 0.1 Å from the start": {"H250": [0.31, -0.55, 1.2], "O213": [1.19, -0.83, 0.94], "O241": [-1.5, 1.47, -0.9], "O248": [0.03, -0.89, -1.1], "Si168": [1.97, -0.1, -0.34], "Si153": [-0.81, -0.31, -2.4], "H249": [-0.44, -1.22, -0.34], "O243": [1.5, 1.43, -0.76], "C154": [-0.86, 1.52, -2.21], "O240": [-0.94, 0.22, 2.43], "O236": [3.26, 0.19, 0.67], "Si179": [-2.78, 0.43, -0.71], "O219": [1.62, 1.26, 2.57], "Si176": [0.13, 1.2, 3.19], "C146": [-2.55, -0.79, -2.15], "C152": [2.69, -0.83, -2.02], "O215": [1.92, -3.1, -0.79], "Si187": [3.01, 0.42, 2.26], "C132": [0.1, -0.97, -3.79], "Si181": [0.46, -3.78, -0.67], "Si141": [1.83, -0.26, -3.62], "C150": [-0.82, -3.52, -2.07], "H162": [-1.7, 4.15, -1.04], "O233": [-0.42, 5.04, 2.7], "O231": [-2.66, 4.18, 3.61]}}, "run_times": ["r²SCAN relaxation in our DFT code (247 atoms): 31 s on 16 vCPUs (AMD EPYC).", "r²SCAN single point with a search for lower states in our DFT code, 4 runs (247 to 250 atoms): 78 to 321 s each on 16 vCPUs (AMD EPYC, Intel Xeon).", "sketches of the reaction's routes from a model of springs: 3 s on 2 vCPUs (AMD EPYC).", "searches for saddles and their ends with a learned potential, and not DFT (250 atoms): 167 s on one shared H100.", "r²SCAN single point in our DFT code, 3 runs (250 atoms): 32 to 56 s each on 16 vCPUs (AMD EPYC, AMD EPYC 9755, Intel Xeon).", "r²SCAN relaxation of a reaction's end in our DFT code, 4 runs (250 atoms): 49 to 502 s each on 16 vCPUs (AMD EPYC, Intel Xeon, Intel Xeon 6975P-C).", "r²SCAN elastic band in our DFT code (250 atoms): 1,089 s on 16 vCPUs (AMD EPYC).", "HSE06 relaxation in our DFT code (247 atoms): 183 s on 16 vCPUs (AMD EPYC).", "HSE06 single point with a search for lower states in our DFT code (247 atoms): 29 s on one H200.", "HSE06 relaxation of a reaction's end in our DFT code, 2 runs (250 atoms): 335 to 444 s each on 16 vCPUs (AMD EPYC 9755, Intel Xeon).", "HSE06 elastic band in our DFT code (250 atoms): 7,165 s on 16 vCPUs (AMD EPYC 9755).", "HSE06 single point with a search for lower states in our DFT code, 3 runs (250 atoms): 848 to 1,178 s each on 16 vCPUs (AMD EPYC 9755, Intel Xeon).", "HISS single point with a search for lower states in our DFT code, 3 runs (250 atoms): 900 to 1,579 s each on 16 vCPUs (AMD EPYC, Intel Xeon, Intel Xeon 6975P-C).", "HISS single point with a search for lower states in our DFT code (247 atoms): 47 s on one H200.", "RPBE single point with a search for lower states in our DFT code, 4 runs (247 to 250 atoms): 56 to 239 s each on 16 vCPUs (AMD EPYC, Intel Xeon).", "r²SCAN+rVV10 single point with a search for lower states in our DFT code, 4 runs (247 to 250 atoms): 83 to 189 s each on 16 vCPUs (AMD EPYC, Intel Xeon).", "r²SCAN displacements of hydrogen in our DFT code, 3 runs (250 atoms): 293 to 384 s each on 16 vCPUs (Intel Xeon)."]}